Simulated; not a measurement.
{"formula": "BaSiO3", "space_group": "R-3m", "property": "lattice thermal conductivity", "of": {"temperature_K": 600}, "method": {"name": "the phonons' Boltzmann equation with three-phonon, four-phonon and isotope scattering, and wave-like tunnelling between branches, on forces from r²SCAN", "program": "The DFT code, phono3py 4.13 and FourPhonon 1.3, with our own scripts for the force constants", "known_error": "In our tests near 300 K, some in PBEsol, crystals that were too anharmonic for this method or had imaginary modes came out at 0.3 to 4 times the measured value."}, "notes": ["The crystal is taken as perfectly ordered, and any mixing of its elements on one kind of site, as in a solid solution, would usually lower the conductivity, and greatly if their masses differ widely.", "An element's sites are numbered in the order in which the structure lists them.", "Wavevectors q are in the reciprocal axes of the conventional cell.", "The remaining notes are on the crystal's structure and ground state.", "A real form can lie above another if it is made at high pressure or temperature. DFT can also misrank two forms, as r²SCAN puts rutile above anatase, and hcp Co above bcc.", "The gap in r²SCAN is typically 20 to 30% too narrow, by our tests."], "caution": "Some of these results are doubtful; see the notes after them.", "structure": {"cell": {"a": 5.552, "c": 19.967}, "sites": [["Ba", "3a", 0, 0, 0], ["Ba", "6c", 0, 0, 0.2135], ["Si", "3b", 0, 0, 0.5], ["Si", "6c", 0, 0, 0.3806], ["O", "9e", 0.5, 0, 0], ["O", "18h", 0.1413, 0.8587, 0.5583]], "relaxed_in": "r²SCAN", "starting_structure": "a calculated one from the Materials Project"}, "values": {"conductivity_W_per_m_K": null}, "ground_state": {"method": "r²SCAN", "program": "dft", "energy_above_hull_meV_per_atom": 256, "magnetic_order": "none"}, "notes_on_the_results": {"notes": ["The conductivity isn't settled, since at 600 K the calculated widths of its phonons are on average 11.9% of their frequencies, and we trust this perturbation theory only up to 8%. The fitted force constants give no imaginary phonon.", "The solution itself came to 2.51 W/(m K), as a mean over directions. That and the figures below may be far off, and count as no values. In our tests, crystals that were too anharmonic mostly came out at 0.4 to 0.9 times their measured conductivities, but CuI at 4 times. The force constants were fitted to the forces in 84 randomly displaced supercells, with Born charges found by perturbation theory with r²SCAN.", "By direction, the solution came to 1.99 W/(m K) in the plane of a and b, and 3.56 along c.", "The heat capacity is 3.19 MJ/(m³ K). In displacements as large as classical thermal motion's, the cubic forces are 17% of the harmonic ones. The strongest bonds set that figure, which says little of a loosely held atom. Over all the modes, most of which carry little heat, the phonons' widths are on average 11.9% of their frequencies. Four-phonon collisions make 11% of the scattering of those that carry the heat.", "Half of the heat is carried by phonons below 70 cm⁻¹, and nine tenths below 289, in a spectrum that reaches 813. Half is carried by free paths of over 10 nm, in modes that hold 0.66% of the heat capacity. Half is carried by phonons that are faster than 3.3 km/s, and half by those that live longer than 2.6 ps. These medians follow whichever modes still carry the heat, so more scattering can raise them.", "By frequency, in steps of 50 cm⁻¹ from zero, the shares of the heat are 33, 36, 11, 3, 4, 4, 2, 1 and 1%, with 5% above 450. By branch, counted from the lowest at each wavevector, the first 6 carry 20, 32, 17, 2, 2 and 4%, and the other 39 together 23%.", "These are the 8 modes with the largest shares of the heat on this mesh of 441 wavevectors, each with its number of equivalent wavevectors, its frequency, speed and lifetime, and their joint share: branch 2 at q = (1/7, 0, 1/3), ×6, 50 cm⁻¹, 4.2 km/s, 15 ps, 8.6%; branch 3 at q = (0, 0, 1/3), ×2, 45 cm⁻¹, 7.5 km/s, 12 ps, 4.5%; branch 3 at q = (1/7, 0, 0), ×6, 65 cm⁻¹, 6.2 km/s, 2.4 ps, 4.0%; branch 2 at q = (0, 1/7, 1/3), ×6, 49 cm⁻¹, 4.2 km/s, 6.3 ps, 3.8%; branch 3 at q = (0, 1/7, 1/3), ×6, 73 cm⁻¹, 5.8 km/s, 2.8 ps, 3.2%; branch 1 at q = (1/7, 0, 1/3), ×6, 44 cm⁻¹, 3.7 km/s, 6.8 ps, 3.1%; branch 1 at q = (1/7, 0, 0), ×6, 34 cm⁻¹, 3.2 km/s, 7.0 ps, 3.0%; branch 2 at q = (1/7, 0, 0), ×6, 37 cm⁻¹, 3.6 km/s, 4.9 ps, 2.7%. The modes nearest Γ also stand for the longer waves that the mesh misses, so their shares, and those of the lowest frequencies, depend on the mesh.", "It would be 9% higher without four-phonon scattering, the same with one isotope of each element, and the same by relaxation times, which treat every collision as resisting the flow. Tunnelling between modes gives 36% of it, or 0.90 W/(m K), which is left out of the shares of the heat above. Our own correction for the longest sound waves, which phono3py's mesh samples poorly, gives 9% of the conductivity. In grains of 100 nm, whose walls scatter every phonon, it is 2.25 W/(m K), or 90% as much. Of the heat in those grains, tunnelling aside, half is carried below 74 cm⁻¹ and nine tenths below 317, and the lowest three branches carry 63%. With the bulk crystal's tunnelling, the conductivity within such a grain is 1.83 W/(m K) along a, 1.83 along b and 3.09 along c. Tunnelling isn't calculated again for the mean values without four-phonon scattering, with one isotope of each element and in grains, but is held at 0.90 W/(m K).", "By the fitted force constants, the lowest optical mode at Γ is 111 cm⁻¹, moving the atoms mostly along c, with 87% of its kinetic energy on Ba (78% on Ba1); and the lowest mode of the waves that double the cell, at q = (0, 0, 3/2), is 76 cm⁻¹, moving the atoms mostly perpendicular to c, with 68% of its kinetic energy on Ba (55% on Ba1 and 14% on Ba2), 19% on O (13% on O1) and 13% on Si (13% on Si2).", "At 600 K its phonons are strongly damped. Heat then also shifts their frequencies, which is left out, and can change the value by a third or more.", "A separate calculation of its harmonic spectrum, by frozen waves, found no imaginary mode at its own wavevectors.", "The remaining notes are on the crystal's structure and ground state.", "The crystal lies 256 meV per atom above another structure of this formula, one from the Materials Project in space group C2/c."]}, "run_times": {"this_property": ["Drawing of randomly displaced supercells: 2 s on 4 vCPUs (AMD EPYC).", "r²SCAN single point, 28 runs: from 11 s (45 atoms, 2×2×2 k-mesh) to 26 s (60 atoms, 6 k-points) on 4 vCPUs (AMD EPYC), summing to 8.8 min.", "r²SCAN single point, 60 runs: from 7 s (75 atoms, 6 k-points) to 19 s (75 atoms, 12 k-points) on 16 vCPUs, summing to 11 min.", "r²SCAN DFPT permittivity and Born charges with their ground state (15 atoms, 4×4×4 k-mesh, further k-points of its own for the field's response): 9 s on 16 vCPUs (AMD EPYC).", "phono3py and FourPhonon, phonon Boltzmann transport with three-phonon scattering and randomly sampled four-phonon processes, after a fit of force constants to given forces (15 atoms, 441 three-phonon q-points): 4.6 min on 16 vCPUs (Intel Xeon).", "Together these used 4.8 vCPU-hours."]}}